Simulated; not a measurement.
{"formula": "C16H15NO3S", "space_group": "P-1", "property": "relaxed structure and formation energy", "method": {"name": "r²SCAN+rVV10", "program": "dft", "known_error": "On molecular and organic crystals with hydrogen in our tests, none with a Hubbard U, it put 14 formation energies 0.1 eV per atom below their measured enthalpies, and made volumes 5% too small, on average. Its competing phases and elements may have used any of our builds. Put on one zero, their energies agreed within 0.13 meV per atom in nine of ten, but about one magnetic run in fifty ended in another state."}, "notes": ["DFT took every step of the relaxation. No distortion of lower symmetry was looked for, except any that an order of spins or orbitals brings, so the crystal may be unstable against one.", "The hull is built from a list of measured and predicted phases of these elements, in the same method. Most of those were relaxed by a learned potential and then loosely by DFT, which in a few left the potential's cell as it was.", "The formation energy leaves out zero-point energy, which matters with so much hydrogen.", "The cohesive energy is relative to free atoms, and not to free molecules.", "An organic compound can lie far above the hull and still keep, since its bonds change only over high barriers.", "The groups are judged by their atoms' distances, and leave out bonds to metals.", "A label such as C1 counts that element's sites, in the structure's order.", "The formation energy is relative to graphite, H₂ molecules, O₂ molecules, N₂ molecules and orthorhombic S₈.", "Our list of phases has no other structure of this formula, so none was compared.", "In a crystal of molecules, the gap in r²SCAN+rVV10 was typically 35 to 45% narrower than by G₀W₀ in our tests."], "caution": "Some of these results are doubtful; see the notes after them.", "structure": {"cell": {"a": 8.234, "b": 9.515, "c": 9.669, "alpha": 78.91, "beta": 65.04, "gamma": 78.07}, "sites": [["C", "2i", 0.0645, 0.2893, 0.0962], ["C", "2i", 0.0632, 0.4873, 0.2012], ["C", "2i", 0.1342, 0.1672, 0.019], ["C", "2i", 0.1127, 0.5251, 0.7624], ["C", "2i", 0.133, 0.5985, 0.243], ["C", "2i", 0.1768, 0.3729, 0.1122], ["C", "2i", 0.2293, 0.0573, 0.3702], ["C", "2i", 0.2513, 0.1072, 0.4863], ["C", "2i", 0.2207, 0.9116, 0.377], ["C", "2i", 0.2647, 1.0117, 0.6106], ["C", "2i", 0.2371, 0.8139, 0.4984], ["C", "2i", 0.2588, 0.8657, 0.614], ["C", "2i", 0.2785, 0.4292, 0.678], ["C", "2i", 0.3213, 0.1295, 0.9576], ["C", "2i", 0.3641, 0.3339, 0.0478], ["C", "2i", 0.4346, 0.2117, 0.9718], ["H", "2i", 0.0477, 0.1034, 0.0067], ["H", "2i", 0.0238, 0.6835, 0.2948], ["H", "2i", 0.2172, 0.1325, 0.2747], ["H", "2i", 0.2388, 0.3344, 0.6598], ["H", "2i", 0.199, 0.8738, 0.2883], ["H", "2i", 0.2581, 0.2211, 0.479], ["H", "2i", 0.2329, 0.6495, 0.1389], ["H", "2i", 0.3235, 0.4808, 0.3057], ["H", "2i", 0.2819, 0.0486, 0.7022], ["H", "2i", 0.23, 0.7007, 0.5016], ["H", "2i", 0.3797, 0.0337, 0.8987], ["H", "2i", 0.3597, 0.481, 0.5654], ["H", "2i", 0.3641, 0.3934, 0.7423], ["H", "2i", 0.453, 0.395, 0.0613], ["H", "2i", 0.4208, 0.8221, 0.0747], ["O", "2i", 0.2097, 0.5409, 0.3537], ["O", "2i", 0.2616, 0.8191, 0.8878], ["O", "2i", 0.4497, 0.6417, 0.7045], ["N", "2i", 0.1155, 0.6455, 0.8291], ["S", "2i", 0.2872, 0.7417, 0.7651]], "relaxed_in": "r²SCAN+rVV10", "before_relaxation": {"source": "a measured one from the Crystallography Open Database", "space_group": "P-1", "cell": {"a": 8.378, "b": 9.697, "c": 9.963, "alpha": 78.72, "beta": 65.35, "gamma": 78.88}, "sites": [["C", "2i", 0.0485, 0.2911, 0.1073], ["C", "2i", 0.056, 0.4853, 0.2018], ["C", "2i", 0.1125, 0.1701, 0.0358], ["C", "2i", 0.1158, 0.5244, 0.7629], ["C", "2i", 0.13, 0.5945, 0.2393], ["C", "2i", 0.1626, 0.3694, 0.1214], ["C", "2i", 0.2343, 0.0484, 0.3838], ["C", "2i", 0.2433, 0.0952, 0.5011], ["C", "2i", 0.2431, 0.9071, 0.3815], ["C", "2i", 0.2603, 0.9999, 0.6183], ["C", "2i", 0.2636, 0.8083, 0.4963], ["C", "2i", 0.2703, 0.8576, 0.6147], ["C", "2i", 0.2733, 0.425, 0.6848], ["C", "2i", 0.2929, 0.1321, 0.9776], ["C", "2i", 0.3442, 0.3292, 0.0597], ["C", "2i", 0.4065, 0.2092, 0.9907], ["H", "2i", 0.0363, 0.1171, 0.0277], ["H", "2i", 0.0488, 0.6816, 0.2494], ["H", "2i", 0.2221, 0.1133, 0.3054], ["H", "2i", 0.2352, 0.3406, 0.6774], ["H", "2i", 0.2353, 0.8764, 0.3019], ["H", "2i", 0.238, 0.1917, 0.5018], ["H", "2i", 0.2413, 0.6143, 0.158], ["H", "2i", 0.264, 0.545, 0.3519], ["H", "2i", 0.265, 0.0317, 0.6987], ["H", "2i", 0.2725, 0.7117, 0.4936], ["H", "2i", 0.3393, 0.0523, 0.9282], ["H", "2i", 0.3388, 0.4697, 0.5867], ["H", "2i", 0.3475, 0.4007, 0.7399], ["H", "2i", 0.4219, 0.3825, 0.0652], ["H", "2i", 0.4725, 0.8206, 0.0481], ["O", "2i", 0.1581, 0.5512, 0.3706], ["O", "2i", 0.2768, 0.8059, 0.8783], ["O", "2i", 0.4523, 0.6359, 0.7016], ["N", "2i", 0.1258, 0.6427, 0.8231], ["S", "2i", 0.2979, 0.7333, 0.7598]]}}, "values": {"formation_energy_eV_per_atom": -0.152, "energy_above_hull_meV_per_atom": 218, "cohesive_energy_eV_per_atom": 5.01, "band_gap_eV": 3.14, "gap_is_direct": false, "least_direct_gap_eV": 3.19, "density_g_per_cm3": 1.5, "volume_Å3_per_atom": 9.27, "magnetic_order": "none", "covalent_groups_of_non_metals_per_formula_unit": {"C16H15NO3S": 1}, "dimensions_of_bonding": 0, "is_polar": false, "nearest_neighbours_Å": {"H–O": 0.97, "C–H": 1.08, "C–C": 1.36, "C–N": 1.41, "O–S": 1.43}, "neighbours": {"C1 and C4": "2 C at 1.36 to 1.48 Å and 1 N at 1.41 to 1.43 Å", "C2 and C6": "3 C at 1.36 to 1.49 Å", "C3, C7, C8, C9, C10, C11, C14, C15 and C16": "1 H at 1.08 Å and 2 C at 1.39 to 1.40 Å (C–C–C 117 to 121°)", "C5": "2 H at 1.09 and 1.10 Å (107° apart), 1 O at 1.43 Å and 1 C at 1.49 Å (O–C–C 113°)", "C12": "2 C at 1.39 Å (122° apart) and 1 S at 1.76 Å", "C13": "3 H at 1.09 Å and 1 C at 1.48 Å", "H1, H2, H3, H4, H5, H6, H7, H9, H10, H11, H12, H13, H14 and H15": "1 C at 1.08 to 1.10 Å", "H8": "1 O at 0.97 Å, facing 1 O at 1.96 Å (O–H···O 156°)", "O1": "1 H at 0.97 Å and 1 C at 1.43 Å", "O2 and O3": "1 S at 1.43 to 1.44 Å", "N": "2 C at 1.41 and 1.43 Å (108° apart) and 1 S at 1.67 Å", "S": "2 O at 1.43 and 1.44 Å (119° apart), 1 N at 1.67 Å and 1 C at 1.76 Å"}, "lowest_mixture_of_other_formulas": [{"formula": "C", "share_of_atoms": 0.41}, {"formula": "H2O", "space_group": "R-3", "share_of_atoms": 0.25, "formation_energy_eV_per_atom": -1.067, "structure_is_from": "the Materials Project"}, {"formula": "CH4", "space_group": "I-43m", "share_of_atoms": 0.174, "formation_energy_eV_per_atom": -0.258, "structure_is_from": "the Materials Project"}, {"formula": "(NH4)2S", "space_group": "Fm-3m", "share_of_atoms": 0.115, "formation_energy_eV_per_atom": -0.377, "structure_is_from": "OQMD"}, {"formula": "(NH4)2S5", "space_group": "P2_1/c", "share_of_atoms": 0.052, "formation_energy_eV_per_atom": -0.3, "structure_is_from": "the Materials Project"}], "energy_above_that_mixture_meV_per_atom": 218}, "measured": ["Measured at 295 K: a = 8.378 Å, b = 9.697 Å, c = 9.963 Å, α = 78.72°, β = 65.35° and γ = 78.88° (Acta Crystallographica E, 2008; COD 2217704). The relaxed volume is 6.8% smaller. In the measured cell, the relaxed fractional coordinates put the farthest atom 0.81 Å from its measured place."], "notes_on_the_results": {"notes": ["Its volume ends 7% smaller than in the measured structure from which it began. The calculation leaves out thermal and zero-point expansion.", "The strongest bonds, judged by their lengths, form separate C₁₆H₁₅O₃NS groups, and the shortest contact between those is H–O at 1.96 Å. Between atoms other than H it is O–O at 2.87 Å.", "Started from a learned potential's guess instead, DFT ends with 70 of the 72 atoms over 0.15 Å from the places that are given, by up to 1.00 Å for H, in a cell that is strained by up to 12%. That is 51 meV lower for all 72 atoms together, though on another k-mesh.", "No moments survive from a start with parallel spins.", "The band gap is indirect, from the zone-boundary point k = (0.5, 0, 0) to a point near k = (0.12, 0.28, 0.11). The least direct gap lies at the zone-boundary point k = (0, 0.5, 0). Here k is in the reciprocal axes of the conventional cell."]}, "run_times": {"relaxation_and_ground_state": ["The learned potential PET-MAD, first guess at the structure, which DFT may not use (72 atoms): 57 s on 4 vCPUs (Intel Xeon).", "r²SCAN+rVV10 single point, 2 runs (72 atoms, spin-polarised): 13 s (12 k-points) and 28 s (18 k-points) on 16 vCPUs.", "r²SCAN+rVV10 relaxation, 7 runs (72 atoms): from 11 s (18 k-points, 2 steps) to 1.9 min (12 k-points, 15 steps) on 16 vCPUs, summing to 4.9 min.", "r²SCAN+rVV10 single point with band energies, 3 runs (72 atoms, 18 k-points): from 10 s (bands at 15 k-points) to 38 s (bands at 95 k-points) on 16 vCPUs, summing to 70 s.", "Together these used 1.9 vCPU-hours."]}}